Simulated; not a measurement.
{"fragment": "cyclo[CCCHCHCHCH]", "formula": "C6H4", "face": "Mo(111)", "about": "Part of a network of reactions for the thermal atomic layer deposition of Mo on itself. The slab was cut from the crystal at rev-vdW-DF2's lattice (a = 3.149 Å), and is 9.7 Å thick, with its lowest 50% of atoms held. In rev-vdW-DF2 its surface energy is 8% above that of the lowest face that was tried, (110). In rev-vdW-DF2's tests of this slab with Cl, CO and an adatom, a finer k-mesh than the energies' moved an energy of adsorption by up to 0.03 eV (1.5%), a wider cell (where the site was the same) by 0.010 eV (0.6%), and more held layers by 0.06 eV (3.7%), where the percentages are of those energies' mean size.", "method": "Plane-wave PAW DFT. rev-vdW-DF2 made the structures and vibrations, from starts that learned potentials proposed, and r²SCAN+rVV10, optB88-vdW and RPBE are single points on those structures. optB88-vdW is close kin to rev-vdW-DF2, so their agreement shows little, and RPBE has no dispersion, so it binds large fragments too weakly. A star marks what is adsorbed. Each fragment is alone in its cell on a clean face, where a film that grows is crowded and rough. Energies are electronic, with no zero-point energy unless they say so. The slab is Mo84, with its lowest 42 atoms held, in a cell of 1.20 nm² by 27.5 Å, with a dipole correction. Its k-mesh is 2×2 shifted for structures and 3×3 shifted for energies, which are extrapolated from a Gaussian smearing of 0.2 eV. Each energy had a search for lower electronic states. rev-vdW-DF2's also tested for a magnet, and the other methods have spin only where it found one. Free molecules and solids were relaxed in rev-vdW-DF2 too, in cells and meshes of their own, and each method has one cutoff for them and the slab. Atoms count as bonded within 1.22 times the sum of their covalent radii plus 0.1 Å, and hollows of different stacking aren't told apart. Wavenumbers are with the slab held still, so by the reduced mass the stretch of a bond to one of its atoms is too low, by up to about half where that atom is much the lighter.", "search": "The learned potential PET-MAD relaxed 112 starts, which were made by docking it at random sites. It then tried 96 changes to the lowest. Another learned potential relaxed 144 more starts. DFT relaxed 5 of the proposed structures.", "known_errors": ["Against 9 binding energies of H, O and small molecules on Ru, Rh and Ir, derived from measurements, the mean absolute error was 0.33 eV (29% of the mean size) in rev-vdW-DF2, 0.49 (43%) in r²SCAN+rVV10, 0.33 (29%) in optB88-vdW and 0.29 (25%) in RPBE. In rev-vdW-DF2, all of them were too strong. RPBE's error is mostly that of NH₃ and two alkanes, which it binds too weakly or not at all. In rev-vdW-DF2, 7 differences between them of over 0.2 eV (0.61 on average) were 25% off, and 100% had the right sign. So rev-vdW-DF2 missed our pass mark (0.2 eV and 25%, with differences under 50% off and 85% right in sign). Trends between faces are barely tested. No measured case had a halogen, a precursor or a large ligand, or was on Mo or a compound.", "A random 75 early fragments were searched again, about three times as hard and from another seed. In rev-vdW-DF2 that found a state over 0.1 eV lower (3% of a mean formation energy) in 6 of them, by at most 0.8 eV. The larger ones among them had had about 50 to 65 starts on PET-MAD, where later ones have 112."], "first_starts_that_became_something_else_on_PET-MAD": {"cyclo[CCCHCCHCH]* + H*": 10, "CHCCHCHCC* + H*": 1, "cyclo[CCCCHCHCH]* + H*": 1, "CHCHCHCHCC*": 1}, "formation_energy_eV": {"reaction": "6 CH4(g) → cyclo[CCCHCHCHCH]* + 10 H2(g)", "rev-vdW-DF2": 5.0, "r²SCAN+rVV10": 5.69, "optB88-vdW": 5.15, "RPBE": 7.08, "range": "2.08 eV, 36% of their mean size (0.69 eV without RPBE)", "signs": "agree"}, "in_rev-vdW-DF2": {"bonded": "C to 4 Mo (×2); C to 1 Mo (×3)", "bonds_to_the_slab_Å": {"C1–Mo(s)": [2.24, 2.27, 2.44, 2.55], "C2–Mo(s)": [2.24, 2.26, 2.44, 2.56], "C3–Mo(s)": [2.23], "C5–Mo(s)": [2.69], "C9–Mo(s)": [2.23]}, "own_bonds_Å": {"C1–C2": 1.49, "C2–C3": 1.46, "C3–C5": 1.43, "C5–C7": 1.41, "C1–C9": 1.46, "C7–C9": 1.43}, "bader_charge_e": -1.58, "bader_charges_e": {"C1": -0.57, "C2": -0.57, "C3": -0.2, "C5": -0.1, "C7": -0.1, "C9": -0.2}, "work_function_eV": {"clean": 4.27, "with_it": 3.93}, "d_band_centre_of_the_bonded_atoms_when_clean_eV": -0.16, "largest_move_of_a_slab_atom_Å": 0.1, "wavenumbers_cm-1": "102 103 216 218 272 280 371 496 544 589 592 631 668 711 815 848 930 961 1003 1086 1110 1152 1289 1292 1400 1409 3016 3017 3052 3068", "poses_and_their_eV_above_it_on_the_structures_mesh": [["C to 4 Mo (×2); C to 1 Mo (×3)", 0.0], ["C to 4 Mo (×2); C to 1 Mo (×3)", 0.02], ["C to 4 Mo (×2); C to 1 Mo (×2)", 0.02], ["C to 4 Mo (×2); C to 1 Mo (×3); C to 2 Mo", 0.15]], "structure_Å": "C1 0.00 0.00 0.80; C2 -0.27 -1.46 0.80; C3 -1.21 -1.97 1.80; H4 -1.07 -2.95 2.25; C5 -2.20 -1.07 2.29; H6 -3.04 -1.45 2.87; C7 -1.94 0.32 2.29; H8 -2.59 0.97 2.88; C9 -0.69 0.80 1.80; H10 -0.22 1.67 2.26; Mo(s) -0.75 -0.62 -1.44; Mo(s) 1.04 1.36 -0.69; Mo(s) -1.63 1.80 0.05; Mo(s) 1.81 -1.09 0.05; Mo(s) 0.18 -3.11 -0.69; Mo(s) -2.47 -2.54 0.05"}, "run_times": ["a search for a fragment's poses with the learned potential PET-MAD (94 atoms): 471 s on 16 vCPUs (Intel Xeon).", "relaxations with a learned potential, and not DFT (94 atoms): 19 s on one shared H100.", "rev-vdW-DF2 relaxation of a slab, 6 runs (84 to 94 atoms): 71 to 997 s each on 16 vCPUs (AMD EPYC, Intel Xeon).", "rev-vdW-DF2 single point on a slab, with a search for lower electronic states, 3 runs (84 to 94 atoms): 73 to 1,092 s each on 16 vCPUs (AMD EPYC, Intel Xeon).", "r²SCAN+rVV10 single point on a slab, with a search for lower electronic states, 2 runs (84 to 94 atoms): 220 to 425 s each on 16 vCPUs (AMD EPYC, Intel Xeon).", "optB88-vdW single point on a slab, with a search for lower electronic states, 2 runs (84 to 94 atoms): 70 to 107 s each on 16 vCPUs (AMD EPYC).", "RPBE single point on a slab, with a search for lower electronic states, 2 runs (84 to 94 atoms): 80 to 105 s each on 16 vCPUs (AMD EPYC).", "rev-vdW-DF2 force constants of an adsorbate by finite differences in the DFT code, 2 runs (94 atoms): 716 to 1,504 s each on 16 vCPUs (Intel Xeon)."]}